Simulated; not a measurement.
{"formula": "Tl4USe5", "space_group": "I4/m", "property": "refractive index and optical absorption", "method": {"name": "r²SCAN with spin–orbit coupling, by independent particles, with the shift that would give HSE06's gap without the coupling, and without excitons, local fields or phonons", "program": "dft", "known_error": "In our tests it missed 15 measured gaps of compounds of Tl, Pb or Bi by 0.4 eV on average, mostly too low, and eight refractive indices were 4% too high."}, "notes": ["Each transition is smeared by 0.1 eV, which limits how well an onset is placed.", "The remaining notes are on the crystal's structure and ground state.", "Without spin–orbit coupling, a narrow gap in r²SCAN+rVV10 of a compound of Sb, Te, Hg or Tl can be too wide as well as too narrow.", "With spin–orbit coupling a gap in r²SCAN+rVV10 is usually too narrow, so it needn't be nearer the real one than the gap without."], "caution": "Some of these results are doubtful; see the notes after them.", "values": {"refractive_index_at_long_wavelengths": 3.27, "electronic_permittivity": 10.7, "refractive_index_at_589_nm": 3.73, "refractive_index_at_589_nm_by_polarisation": {"across c": 3.76, "along c": 3.66}, "birefringence_at_long_wavelengths": 0.047, "birefringence_at_589_nm": 0.108, "abbe_number": null, "onset_of_direct_absorption_at_1_per_μm_eV": 1.33, "onset_above_band_gap_eV": 0.01, "onset_of_direct_absorption_at_10_per_μm_eV": 1.45, "direct_absorption_at_589_nm_per_μm": 16, "efficiency_of_an_ideal_solar_cell_0.5_μm_thick_by_direct_absorption_percent": 33.1}, "structure": {"cell": {"a": 9.928, "c": 5.963}, "sites": [["Tl", "8h", 0.1801, 0.4208, 0], ["U", "2a", 0, 0, 0], ["Se", "2b", 0, 0, 0.5], ["Se", "8h", 0.1121, 0.7596, 0]], "relaxed_in": "r²SCAN+rVV10", "starting_structure": "a calculated one from the Open Quantum Materials Database"}, "ground_state": {"method": "r²SCAN+rVV10", "program": "dft", "energy_above_hull_meV_per_atom": 53, "magnetic_order": "none"}, "notes_on_the_results": {"notes": ["Every transition is moved up by 0.76 eV, which without the coupling would make the least direct gap 1.53 eV, as in HSE06. The coupling narrows r²SCAN's least direct gap by 0.20 eV, to 0.57 eV, which the shift makes 1.33 eV. It narrows r²SCAN's band gap by 0.20 eV, and the same change turns the 1.52 eV in HSE06 into 1.32 eV.", "All polarisations reach 1 per μm together, at 1.33 eV.", "Up to 8 eV, the mean ε₂, smoothed by 0.1 eV, has peaks of 5.8 at 1.6 eV, 8.0 at 3.0 eV and 13 at 4.9 eV.", "Light of 589 nm lies above the direct gap, so the index there is the real part of a complex one, which we haven't tested and which can change fast with the wavelength. The mean index doesn't rise from 656 nm to 486, where it is 3.46 and 3.30, so it has no Abbe number.", "Sunlight (AM1.5G) offers 35.5 mA/cm² above the band gap of 1.32 eV, of which a film 500 nm thick on a mirror, with no reflection at its front, absorbs 35.2. With only the radiative loss of a perfect absorber with that gap, a film's efficiency would be 33.1%. That is as uncertain as the absorption near the edge.", "Without the coupling, by the same functional and shift, absorption would reach 1 per μm at 1.53 eV, which is 0.01 eV above its band gap of 1.52 eV; the spread between polarisations would be 0.08 eV; at 589 nm the absorption would be 19 per μm and the index 3.89; a film's efficiency would be 31.0%.", "With an empty 5f shell, the real absorption can begin far under HSE06's gap. UO₃'s begins about 1 eV under it (Wei et al., Chem. Sci. 16, 6744, 2025), and uranyl salts absorb from 2.5 eV (Skrodzki et al., Sci. Rep. 8, 11629, 2018), though our HSE06 gives UO₂F₂ a gap of 5.0 eV. The shift exceeds the unshifted direct gap with the coupling, so the strength of the absorption near the edge is uncertain. r²SCAN misplaces the f levels of uranium, so the transitions from or to them are unreliable.", "HSE06's own gap with the coupling is 1.13 eV, where this spectrum takes 1.32.", "The remaining notes are on the crystal's structure and ground state.", "The crystal's relaxation began in space group I4 with 10 atoms in the primitive cell, and ended within 0.03 Å of the higher symmetry of space group I4/m."]}, "run_times": {"this_property": ["r²SCAN single point, 2 runs (10 atoms): 16 s (32 k-points) and 25 s (160 k-points) on 4 vCPUs (Intel Xeon).", "r²SCAN single point with band energies (10 atoms, 96 k-points, bands at 60 k-points): 10 s on 16 vCPUs (AMD EPYC).", "r²SCAN single point with band energies (10 atoms, 96 k-points, bands at 17 k-points): 31 s on 4 vCPUs (Intel Xeon).", "HSE06 single point with band energies (10 atoms, 81 k-points, bands at 6 k-points): 7.3 min on 16 vCPUs (Intel Xeon).", "r²SCAN+SOC single point with band energies (10 atoms, 48 k-points, with a search for the band edges over many further k-points): 16 s on 16 vCPUs (AMD EPYC).", "r²SCAN+SOC ground state and band symmetries (10 atoms, 6×6×6 k-mesh): 2.6 min on 16 vCPUs (Intel Xeon).", "r²SCAN+SOC single point with independent-particle optics (10 atoms, 81 k-points, 2,187-point k-mesh for the optics, 130 empty bands): 47 min on 16 vCPUs (Intel Xeon).", "r²SCAN single point with independent-particle optics (10 atoms, 81 k-points, 2,187-point k-mesh for the optics, 138 bands): 3.4 min on 16 vCPUs (Intel Xeon).", "r²SCAN single point with independent-particle optics (10 atoms, 108 k-points, 54-point k-mesh for the optics, 138 bands, k·p interpolation between the k-points): 2.5 min on 4 vCPUs (Intel Xeon).", "Together these used 16 vCPU-hours."]}}